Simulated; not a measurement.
{"formula": "IrAsBr2", "space_group": "P3m1", "property": "Bader charges", "method": {"name": "r²SCAN+rVV10, with Bader's analysis of the density", "program": "our DFT code", "known_error": "In our tests on over 100 crystals, our DFT code's and VASP's mean charges of an element differed by 0.01 e in the median, and by about 0.3 e at most, in perchlorates, where our DFT code's match a calculation with all the electrons."}, "notes": ["A Bader charge is not an oxidation state: in a salt it's usually smaller, and in an alloy it also counts how the atoms share the space.", "Our own script averages the atoms' charges, and gives any maximum of the density on a bond between two like atoms of a non-metal or metalloid to those atoms.", "The values leave out spin–orbit coupling.", "The remaining notes are on the crystal's structure and ground state.", "In our tests on compounds of Rh, Ir, Pd, Pt or Au with oxygen or a halogen, the gap in r²SCAN+rVV10 was typically 30 to 50% narrower than HSE06's, which may itself be too wide.", "With spin–orbit coupling a gap in r²SCAN+rVV10 is usually too narrow, so it needn't be nearer the real one than the gap without."], "structure": {"cell": {"a": 3.712, "c": 7.999}, "sites": [["Ir", "1a", 0, 0, 0], ["As", "1b", "1/3", "2/3", 0.1309], ["Br", "1b", "1/3", "2/3", 0.4208], ["Br", "1c", "2/3", "1/3", 0.7985]], "relaxed_in": "r²SCAN+rVV10", "starting_structure": "a calculated one from the Alexandria database"}, "values": {"mean_charges_e": {"Ir": 0.05, "As": 0.59, "Br": -0.32}, "mean_basin_volumes_Å3": {"Ir": 18.9, "As": 16.4, "Br": 30.0}}, "ground_state": {"method": "r²SCAN+rVV10", "program": "our DFT code", "energy_above_hull_meV_per_atom": 49, "magnetic_order": "none"}, "run_times": {"this_property": ["Our DFT code, r²SCAN+rVV10 single point with Bader charges (4 atoms, 500 k-points): 15 s on 4 vCPUs (Intel Xeon)."]}}